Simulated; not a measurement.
{"formula": "Zr2ON2", "space_group": "P1", "property": "orbital make-up of the electronic states", "method": {"name": "r²SCAN, with Löwdin's projections of the states", "program": "our DFT code", "known_error": "In our tests on 61 crystals, our DFT code and VASP agreed within 0.05 eV on a centre and 1 point on a share nine times in ten, but another choice of orbitals often changes a share by 10 to 60% of itself, and typically moves a centre by 0.1 eV, or by 0.3 for an early metal's d and 0.7 for a metal's p."}, "notes": ["Our DFT code projects the states on free atoms' orbitals, made orthogonal by Löwdin's method, and our own script averages over energy, so counts and shares are approximate.", "A shell's centre is the mean energy of the middle 80% of its filled states, over all its element's atoms, and its marks are the means around their 10% and 90% points. Its count includes its share of the bonds, so a formally empty shell has one too.", "What a shell has below the lowest energy that is counted, as in the 2s bands of N, O and F, is left out, so its count can be short.", "Energies are from the valence-band top, and states are counted down to −12 eV. A shell may have gaps between its marks, so its centre is a mean and needn't be a level. Weight in a distant band can pull a mark far out, and the centre too.", "The shares of the highest filled and the lowest empty state are means over any states that are degenerate with them. Those within 0.3 eV can differ, since a flatter band nearby can outweigh that state.", "The rest of the states lies in shells that aren't named, such as most elements' outer s, or in no orbital, as between the atoms. Most metals' empty p shells aren't projected on, so their neighbours' counts and shares take in part of that weight.", "The remaining notes are on the crystal's structure and ground state.", "The gap in r²SCAN is typically 20 to 30% too narrow, by our tests."], "caution": "The crystal's structure or ground state is in some doubt; see the notes after the results.", "values": {"filled_shells": {"Zr 4d": {"electrons_per_atom": 1.9, "centre_eV": -3.18, "lower_mark_eV": -4.9, "upper_mark_eV": -1.2}, "O 2p": {"electrons_per_atom": 4.9, "centre_eV": -4.01, "lower_mark_eV": -5.1, "upper_mark_eV": -1.8}, "N 2p": {"electrons_per_atom": 4.2, "centre_eV": -2.07, "lower_mark_eV": -3.9, "upper_mark_eV": -0.5}}, "shares_within_0.3_eV_of_the_valence_band_top_percent": {"N 2p": 82, "Zr 4d": 9, "O 2p": 5, "the rest": 4}, "shares_within_0.3_eV_of_the_conduction_band_bottom_percent": {"Zr 4d": 90, "N 2p": 5, "O 2p": 2, "the rest": 2}, "shares_of_the_highest_filled_state_percent": {"N 2p": 84, "Zr 4d": 7, "O 2p": 5, "the rest": 4}, "shares_of_the_lowest_empty_state_percent": {"Zr 4d": 92, "N 2p": 4, "O 2p": 2, "the rest": 1}}, "structure": {"cell": {"a": 8.772, "b": 8.79, "c": 8.79, "alpha": 109.54, "beta": 109.58, "gamma": 109.24}, "sites": [["Zr", "1a", 0, 0, 0], ["Zr", "1a", 0.0068, 0.5084, 0.5048], ["Zr", "1a", 0.0382, 0.2218, 0.7487], ["Zr", "1a", 0.2224, 0.6781, 0.959], ["Zr", "1a", 0.2477, 0.9625, 0.7192], ["Zr", "1a", 0.256, 0.4627, 0.2156], ["Zr", "1a", 0.2833, 0.2532, 0.4573], ["Zr", "1a", 0.4656, 0.7121, 0.6812], ["Zr", "1a", 0.5044, 0.4338, 0.9285], ["Zr", "1a", 0.5115, 0.9443, 0.4224], ["Zr", "1a", 0.5323, 0.2202, 0.2489], ["Zr", "1a", 0.7083, 0.185, 0.9609], ["Zr", "1a", 0.7449, 0.46, 0.706], ["Zr", "1a", 0.7537, 0.9701, 0.2119], ["Zr", "1a", 0.799, 0.7573, 0.4739], ["Zr", "1a", 0.9705, 0.7193, 0.1848], ["O", "1a", 0.2194, 0.7083, 0.2242], ["O", "1a", 0.2398, 0.1971, 0.6708], ["O", "1a", 0.4912, 0.9791, 0.6772], ["O", "1a", 0.5199, 0.6975, 0.4498], ["O", "1a", 0.7074, 0.6977, 0.1775], ["O", "1a", 0.7987, 0.2406, 0.2464], ["O", "1a", 0.9835, 0.2445, 0.9767], ["O", "1a", 0.9979, 0.7444, 0.9459], ["N", "1a", 0.0168, 0.9573, 0.7511], ["N", "1a", 0.0247, 0.9988, 0.2609], ["N", "1a", 0.0262, 0.7348, 0.4419], ["N", "1a", 0.2036, 0.4568, 0.4345], ["N", "1a", 0.267, 0.743, 0.7593], ["N", "1a", 0.285, 0.2324, 0.202], ["N", "1a", 0.3017, 0.4817, 0.9908], ["N", "1a", 0.4823, 0.2053, 0.9818], ["N", "1a", 0.4821, 0.9363, 0.1691], ["N", "1a", 0.5148, 0.1959, 0.4905], ["N", "1a", 0.523, 0.5135, 0.7274], ["N", "1a", 0.7228, 0.9309, 0.9422], ["N", "1a", 0.7367, 0.5029, 0.4732], ["N", "1a", 0.773, 0.4391, 0.959], ["N", "1a", 0.7863, 0.0122, 0.4854], ["N", "1a", 0.9814, 0.425, 0.7029]], "relaxed_in": "r²SCAN", "starting_structure": "a calculated one from the Materials Project"}, "ground_state": {"method": "r²SCAN", "program": "our DFT code", "energy_above_hull_meV_per_atom": 6, "magnetic_order": "none"}, "notes_on_the_results": {"notes": ["The remaining notes are on the crystal's structure and ground state.", "The crystal lies 6 meV per atom above another structure of this formula, one from the Materials Project in space group P1 too but with its atoms arranged differently."]}, "run_times": {"this_property": ["Our DFT code, r²SCAN single point with density of states (40 atoms, 4×4×4 k-mesh, 8×8×8 k-mesh for the density of states): 19 min on 16 vCPUs (Intel Xeon)."]}}